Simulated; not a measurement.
{"formula": "SrMg2Ag", "space_group": "Cmcm", "property": "electron–phonon coupling and superconductivity", "method": {"name": "Harmonic phonons and their coupling to the electrons by linear response in r²SCAN, without spin–orbit coupling, and then the isotropic Eliashberg equations, with an assumed μ* of 0.13, the conventional value (arXiv:cond-mat/9604124), which we take at the phonons' root mean square energy", "program": "dft", "known_error": "In our tests on 39 superconductors it gave 0.3 to 5.5 times the measured transition temperature, and typically 1.3 times, on 20 its λ was typically 1.5 times the value inferred from experiment, and a few metals that hardly superconduct, or don't, got transitions of up to 12 K."}, "notes": ["The mesh of phonons stands for a supercell 11 Å wide. The electrons' smearing of 0.4 eV, with which the phonons were calculated, can hide a weak charge-density wave. For the sums over the Fermi surface, the phonons and their coupling were interpolated onto a much denser mesh.", "A transition temperature of zero means that none was found down to 0.1 K."], "caution": "Some of these results are doubtful; see the notes after them.", "structure": {"cell": {"a": 4.519, "b": 11.272, "c": 8.503}, "sites": [["Sr", "4c", 0, 0.0536, 0.25], ["Mg", "8f", 0, 0.3395, 0.0579], ["Ag", "4c", 0, 0.7707, 0.25]], "relaxed_in": "r²SCAN", "starting_structure": "a calculated one from the Materials Cloud three-dimensional crystals database, as copied in the data set Massive Atomic Diversity"}, "values": {"electron_phonon_coupling_lambda": 0.29, "lambda_by_the_element_that_moves": {"Sr": 0.08, "Mg": 0.14, "Ag": 0.07}, "three_lowest_branches_share_of_lambda_percent": 20, "most_strongly_coupled_share_of_the_zone_that_gives_half_of_lambda_percent": 43, "superconducting_temperature_K": 0.0, "superconducting_temperature_at_other_mu_star_K": {"0.10": 0, "0.16": 0}, "superconducting_temperature_anisotropic_K": 0.0, "sommerfeld_coefficient_with_phonon_enhancement_mJ_per_K2_per_mol_of_formula_units": 6.7, "states_of_both_spins_at_fermi_level_per_eV_per_atom": 0.55, "plasma_energy_eV": 4.5, "root_mean_square_fermi_speed_1e6_m_per_s": 0.62, "coupling_weighted_logarithmic_mean_phonon_energy_meV": 13, "coupling_weighted_root_mean_square_phonon_energy_meV": 17, "lambda_times_mean_square_phonon_energy_meV2": 85, "phonon_energy_below_which_half_of_lambda_lies_meV": 14, "highest_phonon_energy_meV": 27}, "ground_state": {"method": "r²SCAN", "program": "dft", "energy_above_hull_meV_per_atom": 0, "magnetic_order": "none"}, "notes_on_the_results": {"notes": ["With an eighth of the points on the mesh for the Fermi surface, λ comes out within 1%. The full mesh's density of states is within 3% of the converged one. The phonons' own mesh wasn't refined. At q = (0, 0, 0.5), q = (0, 1, 0), q = (0.5, 0.5, 0) and q = (0.5, 0.5, 0.5) in the reciprocal axes of the cell that is given, where a distortion would double the primitive cell, the phonons are merely interpolated, so an instability there could be missed."]}, "run_times": {"this_property": ["r²SCAN single point, 2 runs (8 atoms): 7 s (48 k-points) and 21 s (432 k-points) on 4 vCPUs (Intel Xeon).", "r²SCAN relaxation, 2 runs (8 atoms, 5 steps): 9 s (240 k-points) and 17 s (432 k-points) on 16 vCPUs (AMD EPYC).", "r²SCAN DFPT electron–phonon coupling with its ground state, Boltzmann resistivity and Eliashberg equations (8 atoms, 162 k-points, 6-point q-mesh, 3,072-point fine k- and q-mesh): 34 min on 60 vCPUs (Intel Xeon).", "Together these used 34 vCPU-hours."]}}